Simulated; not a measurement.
{"formula": "AgIrBr6", "space_group": "C2/m", "property": "band gap", "method": {"name": "HSE06, without phonons or spin–orbit coupling", "program": "dft", "known_error": "In our tests HSE06 closed several narrow gaps, of up to 0.3 eV, and an optical one of 0.75 eV. A zero can also be false where the real crystal has a lower symmetry."}, "notes": ["The calculation keeps the crystal's symmetry, so it could miss a gap that needs orbitals or charges to order, or atoms to pair."], "caution": "The crystal's structure or ground state is in some doubt; see the notes after the results.", "values": {"band_gap_eV": 0.0, "band_gap_with_spin_orbit_eV": null}, "structure": {"cell": {"a": 8.328, "b": 8.619, "c": 6.879, "beta": 106.56}, "sites": [["Ag", "2a", 0, 0, 0], ["Ir", "2c", 0, 0, 0.5], ["Br", "4i", 0.2795, 0, 0.4469], ["Br", "8j", 0.0933, 0.1974, 0.7737]], "relaxed_in": "r²SCAN+rVV10", "starting_structure": "a calculated one from the Alexandria database"}, "ground_state": {"method": "r²SCAN+rVV10", "program": "dft", "energy_above_hull_meV_per_atom": 69, "band_gap_eV": 0.0, "band_gap_with_spin_orbit_eV": 0.0, "magnetic_order": "none"}, "notes_on_the_results": {"notes": ["HSE06 with spin–orbit coupling wasn't run, since so plain a metal would have no gap with it either.", "The remaining notes are on the crystal's structure and ground state.", "In our runs, under 1% of the halogen-rich crystals that began from a measured structure were metals without moments. So the real crystal may distort, split its valences or take moments, and have a gap, though HSE06 seldom opened one in such a metal's own structure.", "Spin–orbit coupling takes the ground state's density of states at the Fermi level from 0.51 to 0.30 per eV per atom. So large a change may come from a sharp peak, and is then unreliable."]}, "run_times": {"this_property": ["HSE06 single point with band energies (8 atoms, 75 k-points, bands at 11 k-points): 21 s on 16 vCPUs (Intel Xeon).", "HSE06 single point (8 atoms, 75 k-points): 15 s on 16 vCPUs (Intel Xeon).", "Together these used 9.6 vCPU-minutes."]}}